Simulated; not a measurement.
{"series": "Ions by the loss of X from SbHX2, in the gas", "what_changes": "the ligand X", "about": "These values are gathered from the members' own records, and the series may have further members that aren't given here. A pair of members is compared in the methods that have both. The methods disagree on it if two put it in opposite orders, each by more than any stated margin, and it's otherwise too close to tell if one is within that margin. Signs are counted likewise. A percentage is null where the mean size is within the margin. Agreement between methods doesn't show that they're right.", "quantities": [{"quantity": "the threshold at 0 K of dissociative attachment, with the electron on what is lost, in eV", "methods_and_checks": ["A threshold is the least energy that an electron has to bring for the parts at rest, with no barrier or resonance calculated, and a negative one means that the step gives out energy. Single points in PySCF, in a triple-zeta basis with diffuse functions (quadruple zeta for CCSD(T)), on ωB97X-D3(BJ) structures, with a shared spin–orbit shift and, unless the value is vertical, zero-point energy. A member may never have been made. Each ion has the lowest form that any start reached. Other isomers weren't searched for, and may lie lower. Thresholds of attachment aren't checked against measurements."], "members": [{"member": "e⁻ + SbHMe2 → SbHMe + CH3⁻ (X = Me)", "ωB97M-V": 2.4, "PBE0-D3(BJ)": 2.49, "r²SCAN-D4": 2.37, "B2GP-PLYP-D3(BJ)": 2.44, "CCSD(T)": 2.37}, {"member": "e⁻ + SbH(iPr)2 → SbH(iPr) + iPr⁻ (X = iPr, isopropyl)", "ωB97M-V": 2.46, "PBE0-D3(BJ)": 2.49, "r²SCAN-D4": 2.34, "B2GP-PLYP-D3(BJ)": 2.5, "CCSD(T)": 2.44}, {"member": "e⁻ + SbH(tBu)2 → SbH(tBu) + tBu⁻ (X = tBu, tert-butyl)", "ωB97M-V": 2.16, "PBE0-D3(BJ)": 2.14, "r²SCAN-D4": 1.95, "B2GP-PLYP-D3(BJ)": 2.16, "CCSD(T)": 2.09}, {"member": "e⁻ + SbHF2 → SbHF + F⁻ (X = F)", "ωB97M-V": 1.27, "PBE0-D3(BJ)": 1.28, "r²SCAN-D4": 1.34, "B2GP-PLYP-D3(BJ)": 1.26, "CCSD(T)": 1.36}, {"member": "e⁻ + SbHCl2 → SbHCl + Cl⁻ (X = Cl)", "ωB97M-V": -0.31, "PBE0-D3(BJ)": -0.23, "r²SCAN-D4": -0.27, "B2GP-PLYP-D3(BJ)": -0.26, "CCSD(T)": -0.25}, {"member": "e⁻ + SbHBr2 → SbHBr + Br⁻ (X = Br)", "ωB97M-V": -0.61, "PBE0-D3(BJ)": -0.51, "r²SCAN-D4": -0.57, "B2GP-PLYP-D3(BJ)": -0.52, "CCSD(T)": -0.58}, {"member": "e⁻ + SbH(NHMe)2 → SbH(NHMe) + NHMe⁻ (X = NHMe, methylamido)", "ωB97M-V": 2.04, "PBE0-D3(BJ)": 2.05, "r²SCAN-D4": 1.94, "B2GP-PLYP-D3(BJ)": 2.08, "CCSD(T)": 2.07}, {"member": "e⁻ + SbH(NEtMe)2 → SbH(NEtMe) + NEtMe⁻ (X = NEtMe, ethylmethylamido)", "ωB97M-V": 1.56, "PBE0-D3(BJ)": 1.52, "r²SCAN-D4": 1.35, "B2GP-PLYP-D3(BJ)": 1.59, "CCSD(T)": 1.61}], "agreement": {"margin": 0.05, "all methods": {"on_each_member's_sign": {"agree": 8, "disagree": 0}, "on_each_pair's_order": {"agree": 25, "disagree": 0, "too_close_to_tell": 3}}, "PBE0-D3(BJ) against ωB97M-V": {"on_each_member's_sign": {"agree": 8, "disagree": 0}, "on_each_pair's_order": {"agree": 27, "disagree": 0, "too_close_to_tell": 1}, "mean_difference": 0.0325, "mean_absolute_difference_as_percent_of_the_mean_size": 3.0, "mean_absolute_difference_in_changes_between_members_as_percent_of_their_mean_size": 4.6}, "r²SCAN-D4 against ωB97M-V": {"on_each_member's_sign": {"agree": 8, "disagree": 0}, "on_each_pair's_order": {"agree": 25, "disagree": 0, "too_close_to_tell": 3}, "mean_difference": -0.065, "mean_absolute_difference_as_percent_of_the_mean_size": 6.4, "mean_absolute_difference_in_changes_between_members_as_percent_of_their_mean_size": 9.8}, "B2GP-PLYP-D3(BJ) against ωB97M-V": {"on_each_member's_sign": {"agree": 8, "disagree": 0}, "on_each_pair's_order": {"agree": 28, "disagree": 0}, "mean_difference": 0.035, "mean_absolute_difference_as_percent_of_the_mean_size": 2.3, "mean_absolute_difference_in_changes_between_members_as_percent_of_their_mean_size": 2.6}, "CCSD(T) against ωB97M-V": {"on_each_member's_sign": {"agree": 8, "disagree": 0}, "on_each_pair's_order": {"agree": 27, "disagree": 0, "too_close_to_tell": 1}, "mean_difference": 0.0175, "mean_absolute_difference_as_percent_of_the_mean_size": 3.0, "mean_absolute_difference_in_changes_between_members_as_percent_of_their_mean_size": 4.7}}}, {"quantity": "the threshold at 0 K of dissociative ionisation, in eV", "methods_and_checks": ["A threshold is the least energy that an electron has to bring for the parts at rest, with no barrier or resonance calculated, and a negative one means that the step gives out energy. Single points in PySCF, in a triple-zeta basis with diffuse functions (quadruple zeta for CCSD(T)), on ωB97X-D3(BJ) structures, with a shared spin–orbit shift and, unless the value is vertical, zero-point energy. A member may never have been made. Each ion has the lowest form that any start reached. Other isomers weren't searched for, and may lie lower. The check that follows covers only the members that are marked as within it. On 16 measured thresholds of dissociative ionisation (of halomethanes, three hydrides and three carbonyls), ωB97M-V is off by a mean of 0.25 eV (2.1%), which passes the limit of 3% that was set beforehand, as do its trends."], "members": [{"member": "e⁻ + SbHMe2 → SbHMe⁺ + CH3 + 2 e⁻ (X = Me)", "ωB97M-V": 10.45, "PBE0-D3(BJ)": 10.47, "r²SCAN-D4": 10.41, "B2GP-PLYP-D3(BJ)": 10.38, "CCSD(T)": 10.41}, {"member": "e⁻ + SbH(iPr)2 → SbH(iPr)⁺ (rearranged) + iPr + 2 e⁻ (X = iPr, isopropyl)", "note": "SbH(iPr)⁺ has 1 new Sb–C contact at a bonding distance (2.47 Å). So this value isn't comparable with an intact ion's.", "ωB97M-V": 9.76, "PBE0-D3(BJ)": 9.66, "r²SCAN-D4": 9.56, "B2GP-PLYP-D3(BJ)": 9.76, "CCSD(T)": 9.85}, {"member": "e⁻ + SbH(tBu)2 → SbH(tBu)⁺ (rearranged) + tBu + 2 e⁻ (X = tBu, tert-butyl)", "note": "SbH(tBu)⁺ has 1 new Sb–C contact at a bonding distance (2.46 Å). So this value isn't comparable with an intact ion's.", "ωB97M-V": 9.55, "PBE0-D3(BJ)": 9.39, "r²SCAN-D4": 9.28, "B2GP-PLYP-D3(BJ)": 9.55, "CCSD(T)": 9.66}, {"member": "e⁻ + SbHF2 → SbHF⁺ + F + 2 e⁻ (X = F)", "ωB97M-V": 13.27, "PBE0-D3(BJ)": 13.24, "r²SCAN-D4": 13.43, "B2GP-PLYP-D3(BJ)": 13.25, "CCSD(T)": 13.32}, {"member": "e⁻ + SbHCl2 → SbHCl⁺ + Cl + 2 e⁻ (X = Cl)", "ωB97M-V": 11.74, "PBE0-D3(BJ)": 11.8, "r²SCAN-D4": 11.87, "B2GP-PLYP-D3(BJ)": 11.68, "CCSD(T)": 11.69}, {"member": "e⁻ + SbHBr2 → SbHBr⁺ + Br + 2 e⁻ (X = Br)", "ωB97M-V": 10.97, "PBE0-D3(BJ)": 11.11, "r²SCAN-D4": 11.17, "B2GP-PLYP-D3(BJ)": 10.99, "CCSD(T)": 10.96}, {"member": "e⁻ + SbH(NHMe)2 → SbH(NHMe)⁺ + NHMe + 2 e⁻ (X = NHMe, methylamido)", "ωB97M-V": 9.4, "PBE0-D3(BJ)": 9.3, "r²SCAN-D4": 9.18, "B2GP-PLYP-D3(BJ)": 9.29, "CCSD(T)": 9.37}, {"member": "e⁻ + SbH(NEtMe)2 → SbH(NEtMe)⁺ + NEtMe + 2 e⁻ (X = NEtMe, ethylmethylamido)", "ωB97M-V": 8.8, "PBE0-D3(BJ)": 8.66, "r²SCAN-D4": 8.5, "B2GP-PLYP-D3(BJ)": 8.68, "CCSD(T)": 8.78}], "agreement": {"margin": 0.05, "all methods": {"on_each_member's_sign": {"agree": 8, "disagree": 0}, "on_each_pair's_order": {"agree": 28, "disagree": 0}}, "PBE0-D3(BJ) against ωB97M-V": {"on_each_member's_sign": {"agree": 8, "disagree": 0}, "on_each_pair's_order": {"agree": 28, "disagree": 0}, "mean_difference": -0.0387, "mean_absolute_difference_as_percent_of_the_mean_size": 0.9, "mean_absolute_difference_in_changes_between_members_as_percent_of_their_mean_size": 7.4}, "r²SCAN-D4 against ωB97M-V": {"on_each_member's_sign": {"agree": 8, "disagree": 0}, "on_each_pair's_order": {"agree": 28, "disagree": 0}, "mean_difference": -0.0675, "mean_absolute_difference_as_percent_of_the_mean_size": 1.8, "mean_absolute_difference_in_changes_between_members_as_percent_of_their_mean_size": 14.3}, "B2GP-PLYP-D3(BJ) against ωB97M-V": {"on_each_member's_sign": {"agree": 8, "disagree": 0}, "on_each_pair's_order": {"agree": 28, "disagree": 0}, "mean_difference": -0.045, "mean_absolute_difference_as_percent_of_the_mean_size": 0.5, "mean_absolute_difference_in_changes_between_members_as_percent_of_their_mean_size": 3.7}, "CCSD(T) against ωB97M-V": {"on_each_member's_sign": {"agree": 8, "disagree": 0}, "on_each_pair's_order": {"agree": 28, "disagree": 0}, "mean_difference": 0.0125, "mean_absolute_difference_as_percent_of_the_mean_size": 0.5, "mean_absolute_difference_in_changes_between_members_as_percent_of_their_mean_size": 4.2}}}, {"quantity": "the threshold at 0 K of dissociative attachment, with the electron on what remains, in eV", "methods_and_checks": ["A threshold is the least energy that an electron has to bring for the parts at rest, with no barrier or resonance calculated, and a negative one means that the step gives out energy. Single points in PySCF, in a triple-zeta basis with diffuse functions (quadruple zeta for CCSD(T)), on ωB97X-D3(BJ) structures, with a shared spin–orbit shift and, unless the value is vertical, zero-point energy. A member may never have been made. Each ion has the lowest form that any start reached. Other isomers weren't searched for, and may lie lower. Thresholds of attachment aren't checked against measurements."], "members": [{"member": "e⁻ + SbHMe2 → SbHMe⁻ + CH3 (X = Me)", "ωB97M-V": 1.39, "PBE0-D3(BJ)": 1.39, "r²SCAN-D4": 1.24, "B2GP-PLYP-D3(BJ)": 1.39, "CCSD(T)": 1.33}, {"member": "e⁻ + SbH(iPr)2 → SbH(iPr)⁻ + iPr (X = iPr, isopropyl)", "ωB97M-V": 0.99, "PBE0-D3(BJ)": 0.95, "r²SCAN-D4": 0.79, "B2GP-PLYP-D3(BJ)": 1.03, "CCSD(T)": 0.99}, {"member": "e⁻ + SbH(tBu)2 → SbH(tBu)⁻ + tBu (X = tBu, tert-butyl)", "ωB97M-V": 0.8, "PBE0-D3(BJ)": 0.74, "r²SCAN-D4": 0.55, "B2GP-PLYP-D3(BJ)": 0.86, "CCSD(T)": 0.81}, {"member": "e⁻ + SbHF2 → SbHF⁻ + F (X = F)", "ωB97M-V": 3.22, "PBE0-D3(BJ)": 3.16, "r²SCAN-D4": 3.33, "B2GP-PLYP-D3(BJ)": 3.29, "CCSD(T)": 3.31}, {"member": "e⁻ + SbHCl2 → SbHCl⁻ + Cl (X = Cl)", "ωB97M-V": 1.63, "PBE0-D3(BJ)": 1.71, "r²SCAN-D4": 1.76, "B2GP-PLYP-D3(BJ)": 1.67, "CCSD(T)": 1.62}, {"member": "e⁻ + SbHBr2 → SbHBr⁻ + Br (X = Br)", "ωB97M-V": 0.92, "PBE0-D3(BJ)": 1.11, "r²SCAN-D4": 1.16, "B2GP-PLYP-D3(BJ)": 1.08, "CCSD(T)": 0.96}, {"member": "e⁻ + SbH(NHMe)2 → SbH(NHMe)⁻ + NHMe (X = NHMe, methylamido)", "ωB97M-V": 1.33, "PBE0-D3(BJ)": 1.29, "r²SCAN-D4": 1.19, "B2GP-PLYP-D3(BJ)": 1.41, "CCSD(T)": 1.37}, {"member": "e⁻ + SbH(NEtMe)2 → SbH(NEtMe)⁻ + NEtMe (X = NEtMe, ethylmethylamido)", "ωB97M-V": 0.96, "PBE0-D3(BJ)": 0.92, "r²SCAN-D4": 0.79, "B2GP-PLYP-D3(BJ)": 1.08, "CCSD(T)": 1.04}], "agreement": {"margin": 0.05, "all methods": {"on_each_member's_sign": {"agree": 8, "disagree": 0}, "on_each_pair's_order": {"agree": 23, "disagree": 2, "too_close_to_tell": 3}}, "PBE0-D3(BJ) against ωB97M-V": {"on_each_member's_sign": {"agree": 8, "disagree": 0}, "on_each_pair's_order": {"agree": 25, "disagree": 1, "too_close_to_tell": 2}, "mean_difference": 0.00375, "mean_absolute_difference_as_percent_of_the_mean_size": 4.5, "mean_absolute_difference_in_changes_between_members_as_percent_of_their_mean_size": 11.6}, "r²SCAN-D4 against ωB97M-V": {"on_each_member's_sign": {"agree": 8, "disagree": 0}, "on_each_pair's_order": {"agree": 23, "disagree": 1, "too_close_to_tell": 4}, "mean_difference": -0.0538, "mean_absolute_difference_as_percent_of_the_mean_size": 12.4, "mean_absolute_difference_in_changes_between_members_as_percent_of_their_mean_size": 26.8}, "B2GP-PLYP-D3(BJ) against ωB97M-V": {"on_each_member's_sign": {"agree": 8, "disagree": 0}, "on_each_pair's_order": {"agree": 24, "disagree": 0, "too_close_to_tell": 4}, "mean_difference": 0.0712, "mean_absolute_difference_as_percent_of_the_mean_size": 5.1, "mean_absolute_difference_in_changes_between_members_as_percent_of_their_mean_size": 7.5}, "CCSD(T) against ωB97M-V": {"on_each_member's_sign": {"agree": 8, "disagree": 0}, "on_each_pair's_order": {"agree": 24, "disagree": 0, "too_close_to_tell": 4}, "mean_difference": 0.0238, "mean_absolute_difference_as_percent_of_the_mean_size": 2.9, "mean_absolute_difference_in_changes_between_members_as_percent_of_their_mean_size": 7.5}}}]}